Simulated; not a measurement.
{"formula": "LaRu2As2", "space_group": "I4/mmm", "property": "shifts of the vibrations at Γ with pressure", "method": {"name": "harmonic modes at Γ, from force constants by perturbation theory in r²SCAN, in cells with 2% less and more volume, with the shape and atoms relaxed", "program": "The DFT code, with our own scripts for the modes and their slopes", "known_error": "In our only test on a metal, Sb, the slope was nearly twice the measured one, while in 14 insulators without moments, half of 62 measured slopes, all under 10 cm⁻¹ per GPa, were met within 0.4."}, "notes": ["A Grüneisen parameter is −d ln ν/d ln V, and a slope is that times the frequency over the bulk modulus, both at zero pressure and 0 K.", "In our tests, two codes' Grüneisen parameters differed by up to 0.15 for lines above 170 cm⁻¹, and mostly by up to 0.4 for those from 90 to 150, and none under 90 was compared. For a line near 90 cm⁻¹ that pressure softens fast, they were −5.9 and −4.4.", "In our tests on 20 non-magnetic metals in r²SCAN, 1.5 times the k-points along each axis changed the highest line's Grüneisen parameter by 3% or less in 18, and by 10 and 14% in the other two.", "The k-points can move a metal's low modes far: in our tests a denser mesh raised one by half in one metal, and made a large imaginary one real in another."], "caution": "Some of these results are doubtful; see the notes after them.", "structure": {"cell": {"a": 4.175, "c": 10.941}, "sites": [["La", "2a", 0, 0, 0], ["Ru", "4d", 0, 0.5, 0.25], ["As", "4e", 0, 0, 0.362]], "relaxed_in": "r²SCAN", "starting_structure": "a calculated one from the Materials Project"}, "values": {"highest_mode_slope_cm-1_per_GPa": 2.1, "highest_mode_gruneisen_parameter": 0.76, "least_gruneisen_parameter_of_modes_from_50_cm-1": -0.7, "modes": [{"frequency_cm-1": 91, "symmetry": "Eu", "allowed_in": "infrared", "gruneisen_parameter": 3.7, "slope_cm-1_per_GPa": 3.4, "kinetic_energy_and_motion": "La 71%, Ru 20%"}, {"frequency_cm-1": 106, "symmetry": "A2u", "allowed_in": "infrared", "gruneisen_parameter": 3.8, "slope_cm-1_per_GPa": 4.1, "kinetic_energy_and_motion": "La 72%, Ru 15%"}, {"frequency_cm-1": 143, "symmetry": "B1g", "allowed_in": "Raman", "gruneisen_parameter": -0.7, "slope_cm-1_per_GPa": -1.0, "kinetic_energy_and_motion": "Ru 100%"}, {"frequency_cm-1": 143, "symmetry": "Eg", "allowed_in": "Raman", "gruneisen_parameter": 1.1, "slope_cm-1_per_GPa": 1.6, "kinetic_energy_and_motion": "As 65%, Ru 35%"}, {"frequency_cm-1": 230, "symmetry": "A2u", "allowed_in": "infrared", "gruneisen_parameter": 0.3, "slope_cm-1_per_GPa": 0.7, "kinetic_energy_and_motion": "As 56%, Ru 44%; stretches Ru–As"}, {"frequency_cm-1": 245, "symmetry": "A1g", "allowed_in": "Raman", "gruneisen_parameter": 0.72, "slope_cm-1_per_GPa": 1.8, "kinetic_energy_and_motion": "As 100%"}, {"frequency_cm-1": 246, "symmetry": "Eu", "allowed_in": "infrared", "gruneisen_parameter": 0.51, "slope_cm-1_per_GPa": 1.3, "kinetic_energy_and_motion": "As 61%, Ru 39%; stretches Ru–As"}, {"frequency_cm-1": 277, "symmetry": "Eg", "allowed_in": "Raman", "gruneisen_parameter": 0.76, "slope_cm-1_per_GPa": 2.1, "kinetic_energy_and_motion": "Ru 65%, As 35%; stretches Ru–As"}], "bulk_modulus_GPa": 99, "percent_change_of_axes_for_1_percent_of_volume": {"a": 0.11, "c": 0.79}}, "ground_state": {"method": "r²SCAN", "program": "dft", "energy_above_hull_meV_per_atom": 8, "magnetic_order": "none"}, "notes_on_the_results": {"notes": ["If it's really a metal, free electrons largely hide the infrared lines.", "A separate calculation of its harmonic spectrum, by frozen waves, found no imaginary mode at its own wavevectors."]}, "run_times": {"this_property": ["r²SCAN relaxation in a fixed cell, 5 runs (5 atoms, 864 k-points): from 11 s (1 step) to 22 s (3 steps) on 4 vCPUs (AMD EPYC), summing to 80 s.", "r²SCAN DFPT Γ-point phonons with their ground state, 3 runs (5 atoms, 864 k-points): 1.9 min each on 16 vCPUs (AMD EPYC), summing to 5.7 min.", "Together these used 96 vCPU-minutes."]}}